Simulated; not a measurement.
{"formula": "Nb2AlC", "space_group": "P6_3/mmc", "property": "the elastic constants, and the bulk, shear and Young's moduli", "method": {"name": "small strains, starting from the crystal as relaxed in revTPSS", "program": "VASP 6.6.1", "run_in": "revTPSS", "as_run": ["VASP strained the relaxed crystal, in revTPSS."], "in_general": "The cell is strained slightly along each independent direction, its atoms are relaxed, and the elastic constants are read from the stresses, in the ground state's own method and magnetic order. The moduli are Hill's means for a dense polycrystal at 0 K. They say how a perfect crystal gives at first, and nothing of when it yields or breaks. Our DFT code, VASP or ABINIT gives the forces and stresses, and our own scripts fit the constants to them. Outside our DFT code they also relax the atoms, and they correct VASP's stress for its cutoff."}, "notes": ["VASP strained the relaxed crystal, in revTPSS."], "values": {"bulk_modulus_in_GPa": 186, "shear_modulus_in_GPa": 122, "Young's_modulus_in_GPa": 301}, "structure": {"cell": {"a": 3.095, "c": 13.908}, "sites": [["Nb", "4f", "1/3", "2/3", 0.5895], ["Al", "2c", "1/3", "2/3", 0.25], ["C", "2a", 0, 0, 0]], "relaxed_in": "revTPSS", "starting_structure": "a calculated one from the Materials Project"}, "notes_on_the_results": {"notes": ["Elastic constants in GPa (atoms relaxed under strains of about 2%, x along a and y in the plane of a and b): C₁₁ = 331, C₁₂ = 100, C₁₃ = 125, C₃₃ = 309, C₄₄ = 150.", "A polycrystal, by Hill's mean: bulk modulus 186 GPa, shear modulus 122 GPa, Young's modulus 301 GPa, Poisson's ratio 0.23."]}, "run_times": {"this_calculation": ["The learned potential PET-OMat, finite-difference Hessian to precondition DFT's relaxation, 4 runs (8 atoms): 7 to 9 s each on 4 vCPUs (AMD EPYC), summing to 34 s.", "VASP, revTPSS relaxation in a fixed cell for the elastic constants, 2 runs (8 atoms, 2,420 k-points): 5.8 min (2 steps) and 7.0 min (3 steps) on 16 vCPUs (Intel Xeon).", "VASP, revTPSS relaxation in a fixed cell for the elastic constants, 2 runs (8 atoms, 2,420 k-points, 3 steps): 14 to 19 min each on 32 vCPUs (Intel Xeon).", "Together these used 21 vCPU-hours."]}}